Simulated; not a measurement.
{"formula": "KBa2Os3O12", "space_group": "R-3m", "property": "magnetic ground state among collinear orders", "method": {"name": "r²SCAN", "program": "dft", "known_error": "On oxides and halides that come out as metals without a U in our tests, it told rightly whether a magnet has a net moment or is an antiferromagnet in 25 of 44, and gave moments to 32 of 38 that have no magnetic order. Its competing phases and elements may have used any of our builds. Put on one zero, their energies agreed within 0.13 meV per atom in nine of ten, but about one magnetic run in fifty ended in another state."}, "notes": ["The moments are spins alone, and a site's is that within a sphere whose radius is about 0.4 of its atom's shortest bond.", "A label such as O2 counts that element's sites, in the structure's order.", "The values with spin–orbit coupling rest on a further run, with no atom moved and the spins started along c. All the others leave it out.", "Without a U, r²SCAN can turn an insulating oxide or halide with moments into a metal.", "r²SCAN can give a metal moments that are too large, or that the real one lacks, and can choose the wrong order."], "caution": "Some of these results are doubtful; see the notes after them.", "values": {"magnetic_order": "ferromagnetic", "kind_of_order_is_decided_in_this_method": false, "net_moment_μB_per_formula_unit": 1.0, "magnetisation_T": 0.046, "site_moments_μB": {"Os": 0.13, "O2": 0.04}, "spin_polarisation_at_fermi_level_percent": -95, "whole_band_gap_of_the_insulating_spin_eV": 0.46, "with_spin_orbit": {"net_spin_moment_μB_per_formula_unit": 1.0}, "without_it_on_the_same_k_points": {"net_spin_moment_μB_per_formula_unit": 1.0}, "list_of_orders": [{"order": "parallel spins", "energy_meV_per_magnetic_atom": 0}, {"order": "no moments", "energy_meV_per_magnetic_atom": 13.3}]}, "structure": {"cell": {"a": 7.257, "c": 16.775}, "sites": [["K", "3a", 0, 0, 0], ["Ba", "6c", 0, 0, 0.3943], ["Os", "9d", 0.5, 0, 0.5], ["O", "18h", 0.1296, 0.8704, 0.7311], ["O", "18h", 0.1358, 0.8642, 0.1443]], "relaxed_in": "r²SCAN", "starting_structure": "a calculated one from the Alexandria database"}, "ground_state": {"method": "r²SCAN", "program": "dft", "energy_above_hull_meV_per_atom": 19}, "notes_on_the_results": {"notes": ["By their coarse meshes of k-points, the list's energies can be several meV off.", "The polarisation is averaged over about 0.1 eV, and is negative since it favours the minority spin.", "The magnetic order is undecided, since a rougher run with opposed spins, which are slight within the atomic spheres, ended near or below parallel spins and wasn't followed up. The values are for the lowest of the other states.", "No state is clearly lower than this one, of those found from seven collinear starts. The list's distances and energies, per Os, are from rougher runs with fewer k-points, on the structure relaxed from parallel spins. With the two compared states relaxed and with the full k-points, the best other state lies 16.8 meV per Os higher. One rougher run, whose opposed spins are slight within the atomic spheres, ended level with parallel spins, and isn't counted among the other states. So parallel spins may lead by less or not at all.", "It is a half-metal, with its gap in the majority spin."]}}